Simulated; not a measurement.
{"formula": "La5IrAu2", "space_group": "Pbam", "property": "Bader charges", "method": {"name": "r²SCAN, with Bader's analysis of the density", "program": "our DFT code", "known_error": "In our tests on over 100 crystals, our DFT code's and VASP's mean charges of an element differed by 0.01 e in the median, and by about 0.3 e at most, in perchlorates, where our DFT code's match a calculation with all the electrons."}, "notes": ["Sites are numbered by element in the order of the structure's list, and are given only where an element's atoms differ by 0.05 e or more.", "A Bader charge is not an oxidation state: in a salt it's usually smaller, and in an alloy it also counts how the atoms share the space.", "Our own script averages the atoms' charges, and gives any maximum of the density on a bond between two like atoms of a non-metal or metalloid to those atoms.", "Electrons between the atoms, as in an electride, count as an atom's unless the density has a maximum there.", "The values leave out spin–orbit coupling."], "caution": "The crystal's structure or ground state is in some doubt; see the notes after the results.", "structure": {"cell": {"a": 9.201, "b": 12.354, "c": 4.241}, "sites": [["La", "2a", 0, 0, 0], ["La", "4g", 0.144, 0.296, 0], ["La", "4h", 0.1784, 0.5796, 0.5], ["Ir", "2c", 0, 0.5, 0], ["Au", "4h", 0.0734, 0.8242, 0.5]], "relaxed_in": "r²SCAN", "starting_structure": "a calculated one from the Alexandria database"}, "values": {"mean_charges_e": {"La": 1.18, "Ir": -2.09, "Au": -1.89}, "charges_of_unlike_sites_e": {"La1": 1.01, "La2": 1.3, "La3": 1.14}, "mean_basin_volumes_Å3": {"La": 26.5, "Ir": 33.6, "Au": 37.5}}, "ground_state": {"method": "r²SCAN", "program": "our DFT code", "energy_above_hull_meV_per_atom": 16, "magnetic_order": "none"}, "notes_on_the_results": {"notes": ["The remaining notes are on the crystal's structure and ground state.", "The crystal lies 16 meV per atom above another structure of this formula, one built by analogy with a form of La₅IrSb₂, in space group Pnma."]}, "run_times": {"this_property": ["Our DFT code, r²SCAN single point with Bader charges (16 atoms, 192 k-points): 27 s on 16 vCPUs (AMD EPYC)."]}}